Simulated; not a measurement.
{"formula": "La2MgAg3Sn4", "space_group": "P-4m2", "property": "optical response and colour of a metal", "method": {"name": "r²SCAN", "program": "dft", "known_error": "In our tests on 21 metals, its reflectance near 633 nm missed the measured one by 4 percentage points in the median, but by 19 to 28 in copper, TiN and AuAl₂, and in an earlier test by 38 in VN."}, "notes": ["The spectrum is that of independent particles, without local fields or spin–orbit coupling. The free electrons' damping isn't calculated, but taken as 0.1 eV. The transitions between bands are smeared by 0.1 eV, and their lifetimes, which would smooth peaks and dips, are left out.", "A reflectance is a flat surface's at normal incidence, and the colour is that of its mirror reflection in daylight. They and ε are means over polarisations. The film is free-standing and has that mean ε, and the sunlight is AM1.5G. The sphere is far smaller than the wavelength, and a value for a range is a mean over photon energy.", "r²SCAN puts the filled d bands of Ag too high, so any transitions from them begin too low, in a true metal by some tenths of an eV. r²SCAN misplaces the f levels of La, so the transitions from or to them are unreliable.", "The lowest plasmon is taken as the first energy at which ε₁ rises through zero with an ε₂ under 2, or under 5 if that zero is sharp. The strongest peak of energy loss can lie far higher. Over 8 eV ε₁ often grazes zero, so the plasmon can be many eV wide, and another zero could have counted. Its energy hasn't been tested against measurement."], "values": {"unscreened_plasma_energy_of_free_electrons_eV": 3.79, "least_unscreened_plasma_energy_over_polarisations_eV": 1.48, "polarisation_of_plasmon_and_onset": "across c", "lowest_plasmon_eV": 12.15, "interband_onset_eV": null, "reflectance_percent": {"450 nm": 52, "550 nm": 51, "633 nm": 54, "650 nm": 54}, "permittivity_at_633_nm": {"ε1": 0.52, "ε2": 21}, "interband_ε2": {"0.5 eV": 32, "0.75 eV": 21, "1 eV": 22, "1.25 eV": 24, "1.5 eV": 26, "2 eV": 20, "3 eV": 15, "5 eV": 6.0}, "colour_CIELAB": {"L*": 77, "a*": 1, "b*": 0, "C*": 1}, "sunlight_absorbed_by_an_opaque_piece_percent": 44, "daylight_through_a_10_nm_film_percent": 23, "width_of_hyperbolic_range_eV": 0.14, "absorption_of_a_small_sphere_in_water_um2_per_um3": {"400 to 700 nm": 14, "700 to 1350 nm": 5.4}, "mean_interband_ε2_from_800_to_2500_nm": 23}, "structure": {"cell": {"a": 4.559, "c": 12.048}, "sites": [["La", "2g", 0, 0.5, 0.2519], ["Mg", "1a", 0, 0, 0], ["Ag", "1b", 0.5, 0.5, 0], ["Ag", "2g", 0, 0.5, 0.6378], ["Sn", "1c", 0.5, 0.5, 0.5], ["Sn", "1d", 0, 0, 0.5], ["Sn", "2g", 0, 0.5, 0.8582]], "relaxed_in": "r²SCAN", "starting_structure": "a calculated one from the Alexandria database"}, "ground_state": {"method": "r²SCAN", "program": "dft", "energy_above_hull_meV_per_atom": 21, "magnetic_order": "none"}, "notes_on_the_results": {"notes": ["The free electrons' plasma energy is 3.79 eV (4.5 across c and 1.5 along c). The plasmon is given for light polarised across c, where the crystal conducts best. That polarisation's ε₁ first rises through zero at 1.14 eV, but with an ε₂ of 21 that is too damped to count as a plasmon. The lowest zero that is sharp, or has little loss, is the plasmon at 12.15 eV.", "For light polarised across c, the ε₂ of the transitions between bands is already over 1 at 0.3 eV, the lowest energy that is looked at, so no onset is given. A clear window, in which it stays under 1 just above the plasmon, is looked for only where the plasmon lies under 5 eV.", "The absorption of a small sphere of it in water has no strong, clear peak between 0.5 and 5 eV, but rises to 88 μm² per μm³ by 5 eV. The sphere's plasmon needs ε₁ near −3.5 and a small ε₂.", "From 0.59 eV to 0.73 eV the crystal is hyperbolic: ε₁ is negative for one polarisation and positive for another, and in both larger in size than ε₂. The loss matters least at 0.67 eV, where ε is −34 + 27i across c and 26 + 21i along c. Its lower end is set by the positive ε₁, and just beyond it ε is 21 + 22i along c. Its upper end is set by the negative ε₁, and just beyond it ε is −23 + 24i across c."]}, "run_times": {"this_property": ["r²SCAN single point with independent-particle optics (10 atoms, 256 k-points, 128-point k-mesh for the optics, 167 bands, k·p interpolation between the k-points): 2.5 min on 4 vCPUs (AMD EPYC)."]}}